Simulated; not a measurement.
{"formula": "SrInGaF6", "space_group": "P312", "property": "piezoelectric response", "method": {"name": "r²SCAN, from the Berry phases and stresses of strained cells, the Born charges and the vibrations at Γ, at 0 K", "program": "dft", "known_error": "In our tests of r²SCAN on three crystals like wurtzite, d₃₃ was 2 to 20% from the measured one, and a soft crystal's coefficients, or those whose electrons' and atoms' parts largely cancel, can be much further off."}, "notes": ["The remaining notes are on the crystal's structure and ground state.", "The gap of a halide in r²SCAN is typically 25 to 35% too narrow, by our tests."], "structure": {"cell": {"a": 5.924, "c": 5.395}, "sites": [["Sr", "1a", 0, 0, 0], ["In", "1d", "1/3", "2/3", 0.5], ["Ga", "1e", "2/3", "1/3", 0], ["F", "6l", 0.3961, 0.0721, 0.8014]], "relaxed_in": "r²SCAN", "starting_structure": "a calculated one from the Alexandria database"}, "values": {"largest_longitudinal_e_C_per_m2": null, "largest_longitudinal_d_pC_per_N": null, "largest_shear_d_pC_per_N": null, "size_of_hydrostatic_d_pC_per_N": null, "largest_longitudinal_g_mV_m_per_N": null, "largest_thickness_coupling_k2_percent": null, "largest_shear_thickness_coupling_k2_percent": null, "largest_clamped_film_e31f_C_per_m2": null, "largest_harvesting_figure_GPa": null, "e_C_per_m2": null, "d_pC_per_N": null}, "ground_state": {"method": "r²SCAN", "program": "dft", "energy_above_hull_meV_per_atom": 114, "magnetic_order": "none"}, "notes_on_the_results": {"notes": ["No reliable coefficients were found. A vibration at Γ is imaginary, at 39i cm⁻¹, so in r²SCAN the crystal would distort, unless zero-point motion or heat holds it. The response to a strain is given only at a minimum. That vibration's kinetic energy is 58% F, 26% Sr and 12% Ga. Moving the atoms along the vibration at 39i cm⁻¹ would lower the space group to P3."]}, "run_times": {"this_property": ["r²SCAN DFPT Γ-point phonons, permittivity and Born charges with their ground state (9 atoms, 80 k-points, further k-points of its own for the field's response): 14 s on 16 vCPUs (AMD EPYC)."]}}